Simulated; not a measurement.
{"formula": "K2RhCl2F4", "space_group": "I4/mmm", "property": "effective masses", "method": {"name": "r²SCAN without spin–orbit coupling or phonons, as the bare bands' conductivity masses, averaged over each edge's carriers at 300 K", "program": "The DFT code and BoltzTraP2 26.3.1"}, "notes": ["A carrier's mass is the harmonic mean over directions.", "The distance to the next band is the least at one k-point, among the states within 0.1 eV of the edge.", "A density-of-states mass is that of one band with both spins which would hold as many carriers.", "Spin–orbit coupling splits a degenerate valence top, and can make the holes' density-of-states mass lighter.", "The moments are held in their order, which a real crystal may have lost at 300 K. Another order, even of nearly the same energy, can halve or double a heavy mass.", "Values are capped at 50 mₑ. A heavier mass is only rough, and the interpolation's noise can make it far too light.", "Coordinates of k are in the reciprocal axes of the conventional cell.", "The remaining notes are on the crystal's structure and ground state.", "r²SCAN can choose the wrong magnetic order, or give one to a crystal that really has none."], "caution": "Some of these results are doubtful; see the notes after them.", "structure": {"cell": {"a": 6.403, "c": 8.502}, "sites": [["K", "4d", 0, 0.5, 0.25], ["Rh", "2a", 0, 0, 0], ["Cl", "4e", 0, 0, 0.2736], ["F", "8h", 0.2108, 0.2108, 0]], "relaxed_in": "r²SCAN", "starting_structure": "a calculated one from the Alexandria database"}, "values": {"electron_mass_mₑ": 20, "electron_masses_by_direction_mₑ": {"in the ab plane": 14, "along c": "over 50"}, "electron_density_of_states_mass_mₑ": 8.7, "effective_density_of_conduction_states_at_300_K_per_cm3": 6.4e+20, "conduction_bottom_at": "zone-boundary point k = (0, 0, 1)", "distance_to_the_next_conduction_band_of_its_spin_eV": 1.88, "distance_to_the_conduction_bottom_of_the_other_spin_eV": 1.44, "hole_mass_mₑ": 3.0, "hole_masses_by_direction_mₑ": {"in the ab plane": 3.6, "along c": 2.3}, "hole_density_of_states_mass_mₑ": 4.3, "effective_density_of_valence_states_at_300_K_per_cm3": 2.2e+20, "valence_top_at": "zone-boundary point k = (0, 0, 1)", "distance_to_the_next_valence_band_of_its_spin_eV": 0.0, "distance_to_the_valence_top_of_the_other_spin_eV": 0.23}, "ground_state": {"method": "r²SCAN", "program": "dft", "energy_above_hull_meV_per_atom": 28, "magnetic_order": "ferromagnetic", "kind_of_order_is_decided_in_this_method": false}, "notes_on_the_results": {"notes": ["Electrons, whose edge lies at the zone-boundary point k = (0, 0, 1): 14.1 mₑ in the ab plane and 140 along c, with a harmonic mean of 20.2. Their density-of-states mass, that of one band with both spins which would hold as many carriers as all their valleys do, is 8.66 mₑ. At the edge's own wavevector, the next band of its spin lies 1.88 eV higher. Among the states within 0.1 eV of the edge, that vertical distance is no smaller. The other spin's edge lies about 1.44 eV higher.", "Two bands of one spin meet at the valence top, to within 5 meV.", "The gap of these bands, 0.42 eV, is well under HSE06's, 1.98, so their edges may be other states than the real ones, or have other shapes.", "The remaining notes are on the crystal's structure and ground state.", "The magnetic order is undecided, since the lowest states are too close to rank with confidence.", "The gap depends on the order: in r²SCAN and on the same k-points, another state, with opposed spins and no net moment, has a gap that is 0.08 eV wider.", "Without a U, the gap in r²SCAN of a compound with moments on an open d shell can be several times too narrow.", "The ground state leaves out spin–orbit coupling, which is strong on Rh, and can change or remove the moments, and with them the order and any gap."], "on_the_method": {"known_error": "We have no test on magnets or on bands as narrow as its electrons' and holes', whose masses depend strongly on the functional, and whose real carriers often hop as small polarons."}}, "run_times": {"this_property": ["r²SCAN single point with band energies (9 atoms, 192 k-points, bands at 40 k-points, spin-polarised): 30 s on 4 vCPUs (Intel Xeon).", "r²SCAN single point with band energies, 4 runs (9 atoms, 192 k-points, spin-polarised): from 12 s (bands at 99 k-points) to 56 s (bands at 320 k-points) on 16 vCPUs (Intel Xeon), summing to 1.9 min.", "BoltzTraP2, band interpolation and Boltzmann transport (9 atoms, 5 bands, 307 irreducible k-points): 6 s on 4 vCPUs (Intel Xeon).", "Together these used 33 vCPU-minutes."]}}